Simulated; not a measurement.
{"formula": "BaZrO3", "space_group": "Pm-3m", "property": "relaxed structure and ground state", "method": {"name": "PBE+D3", "program": "dft", "in_general": "The crystal is relaxed with density functional theory in a plane-wave PAW code, using PBE+D3, with spin. That is PBE, a GGA functional, with the D3(BJ) correction for dispersion forces. DFT starts from a learned potential's guess (PET-MAD or PET-OMat) where that lies near the starting structure, and from the starting structure too where the guess goes far. A few collinear magnetic orders are tried wherever a moment survives, and the relaxation keeps the starting symmetry unless such an order lowers it. All this is at 0 K, for perfectly ordered crystals, without zero-point energy, spin–orbit coupling or a Hubbard U."}, "structure": {"cell": {"a": 4.203}, "sites": [["Ba", "1a", 0, 0, 0], ["Zr", "1b", 0.5, 0.5, 0.5], ["O", "3c", 0, 0.5, 0.5]], "relaxed_in": "PBE+D3", "starting_structure": "a measured one from the Crystallography Open Database", "before_relaxation": {"space_group": "Pm-3m", "cell": {"a": 4.191}, "sites": [["Ba", "1a", 0, 0, 0], ["Zr", "1b", 0.5, 0.5, 0.5], ["O", "3c", 0, 0.5, 0.5]]}}, "values": {"volume_Å3_per_atom": 14.85, "density_g_per_cm3": 6.19, "formation_energy_eV_per_atom": -3.373, "band_gap_eV": 3.22, "least_direct_gap_eV": 3.43, "magnetic_order": "none"}, "measured": ["Measured at an unlisted temperature: a = 4.191 Å (Levin et al., Journal of Solid State Chemistry 175, 170, 2003; COD 1532743). The relaxed volume is 0.9% larger."], "notes_on_the_results": {"notes": ["Relaxed BaZrO₃: space group Pm-3m, 5 atoms in the primitive cell, 14.85 Å³ per atom, 6.19 g/cm³", "Neighbours: Ba has 12 O at 2.97 Å [BaO₁₂ cuboctahedron]. Zr has 6 O at 2.10 Å [ZrO₆ octahedron]. O has 2 Zr at 2.10 Å (180° apart) and 4 Ba at 2.97 Å. The shortest Ba–Zr distance is 3.64 Å.", "Formation energy: −3.373 eV per atom, from bcc Ba (space group Im-3m), hcp Zr (space group P6_3/mmc) and O₂ molecules.", "Magnetism: no moments survive from a start with parallel spins.", "Band gap (PBE+D3): 3.22 eV, indirect, from R to Γ. The least direct gap is 3.43 eV, at Γ."]}, "run_times": {"this_calculation": ["PBE+D3 single point, 2 runs (5 atoms): 1 s (500 k-points) and 2 s (128 k-points, spin-polarised) on 4 vCPUs (Intel Xeon).", "PBE+D3 relaxation (5 atoms, 128 k-points, 4 steps): 13 s on 4 vCPUs (Intel Xeon).", "PBE+D3 single point with band energies, 2 runs (5 atoms, 128 k-points): 2 s (bands at 4 k-points) and 3 s (bands at 49 k-points) on 4 vCPUs (Intel Xeon).", "s-dftd3, D3 dispersion energies at several volumes (5 atoms): 1 s on 4 vCPUs (AMD EPYC).", "Together these used 88 vCPU-seconds."]}}